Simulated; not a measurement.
{"formula": "Fr2KGa3F12", "space_group": "R-3m", "property": "refractive index and optical absorption", "method": {"name": "r²SCAN by independent particles, moved to HSE06's gap, without excitons, local fields, phonons or spin–orbit coupling", "program": "dft", "known_error": "In our tests on 54 crystals with direct gaps over 1.2 eV, it missed the refractive index measured below the gap by 3% on average, while Abbe numbers were about a quarter too high, and absorption near the edge was often only half the measured."}, "notes": ["The onsets rest on HSE06's gap, which is too narrow in such halides, and leave out excitons, which lower a real edge and so take back part of that error. In our tests on five, that gap lay from 1.5 eV under the measured edge of absorption to 0.3 above it.", "The remaining notes are on the crystal's structure and ground state.", "Nearly all the compounds of Fr from which the hull is built are copies of like elements' compounds, so a missing competing phase is likelier than usual.", "The gap of a halide in r²SCAN is typically 25 to 35% too narrow, by our tests."], "caution": "Some of these results are doubtful; see the notes after them.", "values": {"refractive_index_at_long_wavelengths": 1.48, "electronic_permittivity": 2.18, "refractive_index_at_589_nm": 1.48, "refractive_index_at_589_nm_by_polarisation": {"across c": 1.48, "along c": 1.49}, "birefringence_at_long_wavelengths": 0.009, "birefringence_at_589_nm": 0.01, "abbe_number": 94, "onset_of_direct_absorption_at_1_per_μm_eV": 8.09, "onset_above_band_gap_eV": 0.22, "onset_of_direct_absorption_at_10_per_μm_eV": 8.89, "direct_absorption_at_589_nm_per_μm": 0, "efficiency_of_an_ideal_solar_cell_0.5_μm_thick_by_direct_absorption_percent": 0.0}, "structure": {"cell": {"a": 7.4, "c": 18.91}, "sites": [["Fr", "6c", 0, 0, 0.3848], ["K", "3a", 0, 0, 0], ["Ga", "9d", 0.5, 0, 0.5], ["F", "18h", 0.1262, 0.8738, 0.1596], ["F", "18h", 0.156, 0.844, 0.737]], "relaxed_in": "r²SCAN", "starting_structure": "a guess, made by putting other elements into another crystal's structure, with its cell estimated from like compounds, by learned potentials and a fit to DFT's volumes"}, "ground_state": {"method": "r²SCAN", "program": "dft", "energy_above_hull_meV_per_atom": 0, "magnetic_order": "none"}, "notes_on_the_results": {"notes": ["Every transition is moved up by 1.40 eV, which makes the least direct gap 7.91 eV, as in HSE06. The band gap in HSE06 is 7.87 eV, and without phonons nothing is absorbed between the two.", "The transition across r²SCAN's least direct gap, at Γ, is forbidden or nearly so: its Kane energy 2|p|²/m is under 0.01 eV. The first transition at that point whose mean Kane energy is 1 eV or more lies 0.15 eV higher.", "Some polarisation reaches 1 per μm at 8.07 eV, and at 8.27 eV all of them do, a spread of 0.20 eV. By axis, it is first reached at 8.07 eV across c and 8.27 eV along c.", "Up to 15 eV, the mean ε₂, smoothed by 0.1 eV, has peaks of 0.98 at 10.3 eV and 1.8 at 12.2 eV.", "Spin–orbit coupling, which is left out, narrows the least direct gap by 0.22 eV, and may move the onsets by as much."]}, "run_times": {"this_property": ["HSE06 single point with band energies (18 atoms, 16 k-points, bands at 2 k-points): 20 s on 16 vCPUs (Intel Xeon).", "r²SCAN single point with independent-particle optics, 2 runs (18 atoms, 4×4×4 k-mesh): 38 s (1 k-point for the optics, 45 empty bands) and 19 min (70 empty bands, k·p interpolation between the k-points) on 4 vCPUs (Intel Xeon).", "Together these used 85 vCPU-minutes."]}}